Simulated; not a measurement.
{"conductor": "WSi2 (C11b)", "boundary": "(1 0 11)[010] symmetric tilt boundary", "disorientation_deg": 25, "series": ["The resistance of grain boundaries in WSi2 (C11b): symmetric tilt about [010]", "The resistance of the (1 0 11)[010] symmetric tilt boundary in C11b conductors"], "method": "Landauer transmission at zero bias between two semi-infinite perfect crystals, from plane-wave PAW DFT in our DFT code, in r²SCAN, PBEsol, LAK (the meta-GGA of Lebeda, Aschebrock and Kümmel) and PBEsol+SOC (with spin–orbit coupling), all on one structure. The junction's potential comes from a slab of 305 atoms, with about 25 Å or more of each crystal, k-points that span 57 Å or more, Fermi–Dirac occupations at 300 K and no search for lower electronic states. Each crystal's potential comes from a bulk run of its own. The plane waves fade out smoothly around 330 eV in r²SCAN, 330 eV in PBEsol, 570 eV in LAK and 330 eV in PBEsol+SOC. The conductance per area, G, is averaged over the electrons' energies at 300 K, with the atoms at rest, and is summed over 673 inequivalent k-points in r²SCAN, which the program refined. With G₁ and G₂ the perfect crystals' ballistic conductances, the specific resistance is 1/G − (1/G₁ + 1/G₂)/2, a formula that takes the arriving electrons' directions to be randomised. 1 fΩ m² is 10⁻¹⁵ Ω m². In r²SCAN, PBEsol, LAK and PBEsol+SOC we left out the program's second self-consistent run, at 300 K and on refined k-points.", "structure_found_by": "The clean boundary is flat, ordered and at 0 K. 7,763 trials on interatomic potentials, ranked by the learned potential PET-MAD, proposed its forms, at the crystal's own composition. r²SCAN relaxed the best in a periodic bicrystal, whose boundaries are about 15 Å apart, and this is the lowest that ended soundly, or the simplest that ties with it. It was then set between two perfect crystals at r²SCAN's lattice, which were held at the offset of that bicrystal's grains, and r²SCAN relaxed the 21 Å between them again, in a slab with about 7 Å or more of each.", "tests": "On 15 ordered grain boundaries in 11 conductors, 25 Å of each crystal in the slab changed the resistance by at most 0.5%. Relaxing a region about 10 Å thicker around each of those boundaries changed its resistance by at most 2%. As a second code, SIESTA with TBtrans repeated 200 of our smaller ordered boundaries in PBEsol, on the same structures and by the same formula. Of those, 95 had a guest, and 183 were drawn at random. It gave no result on 2 more. Our DFT code's whole resistance differed from SIESTA's by a median 1.3%, and by at most 20%.", "lab_check": "We found no usable measurement of the resistance of a boundary or fault in such a compound. On elemental metals' clean boundaries this method missed its lab check, as in earlier studies, since real polycrystals resisted up to several times as much.", "doubts": ["Some of these results are doubtful; see the notes after them."], "results": {"r²SCAN": {"specific_resistance_fOhm_m2": 9.6, "conductance_per_fOhm_m2": 0.06051, "perfect_crystal's_ballistic_conductance_per_fOhm_m2": 0.144, "percent_of_channels_reflected": 58.1, "program's_estimate_of_the_k_sum's_error_in_the_conductance_percent": 0.9}, "PBEsol": {"specific_resistance_fOhm_m2": 8.82, "conductance_per_fOhm_m2": 0.06626, "perfect_crystal's_ballistic_conductance_per_fOhm_m2": 0.159, "percent_of_channels_reflected": 58.4, "program's_estimate_of_the_k_sum's_error_in_the_conductance_percent": 0.7}, "LAK": {"specific_resistance_fOhm_m2": 10.1, "conductance_per_fOhm_m2": 0.05737, "perfect_crystal's_ballistic_conductance_per_fOhm_m2": 0.136, "percent_of_channels_reflected": 57.8, "program's_estimate_of_the_k_sum's_error_in_the_conductance_percent": 0.8}, "PBEsol+SOC": {"specific_resistance_fOhm_m2": 8.85, "conductance_per_fOhm_m2": 0.06557, "perfect_crystal's_ballistic_conductance_per_fOhm_m2": 0.156, "percent_of_channels_reflected": 58.0, "program's_estimate_of_the_k_sum's_error_in_the_conductance_percent": 0.8}}, "range_across_methods_as_percent_of_their_mean": 13.4, "resistivity_that_one_such_boundary_across_a_line_every_10_nm_would_add_uOhm_cm": {"r²SCAN": 96.0, "PBEsol": 88.2, "LAK": 101, "PBEsol+SOC": 88.5}, "copper_calculated_likewise": {"boundary": "Σ5 (210)[001] symmetric tilt boundary", "specific_resistance_fOhm_m2": {"r²SCAN": 0.142, "PBEsol": 0.14, "LAK": 0.146}, "this_boundary's_over_that": {"r²SCAN": 68, "PBEsol": 63, "LAK": 69}}, "the_boundary": {"about": "In r²SCAN, for the clean boundary in the periodic bicrystal. A bond joins unlike atoms within 3.27 Å. An atom is disturbed if its neighbours lie, as a root mean square, over a tenth of the shortest bond from their places in either grain.", "lattice_constants_A": [3.212, 3.212, 7.804], "energy_J_m2": 2.337, "excess_volume_A3_per_A2": 0.35, "repeat's_area_A2": 58.1, "the_boundary's_plane_is": "no mirror or glide plane", "disturbed_atoms_per_nm2": 39.6, "net_bonds_missing_per_nm2": 17.2, "shortest_distances_A": {"bicrystal": {"Si–Si": 2.36, "Si–W": 2.36, "W–W": 3.07}, "bulk": {"Si–Si": 2.58, "Si–W": 2.61, "W–W": 3.21}}}, "its_electrons": {"method": "r²SCAN", "percent_reflected_at_0.15_eV_below_the_Fermi_level_at_it_and_0.15_eV_above": [61, 58, 55], "least_and_most_Bader_charge_e": {"between_the_crystals": {"Si": [-0.23, 0.05], "W": [-0.09, 0.3]}, "in_the_lower_crystal": {"W": 0.08, "Si": -0.04}}}, "structure": {"repeat_in_the_plane_A": [[3.2116, 0.0, 0.0], [-1.6058, 18.0896, 0.0]], "lower_crystal": {"fills_the_heights_below_A": 4.402, "vectors_A": [[3.2116, 0.0, 0.0], [1.6058, 18.0896, 0.0], [0.0, -3.136, 0.6927]], "atoms_A": [["W", 0.803, 10.153, 7.519], ["Si", 0.803, 10.717, 10.071], ["Si", 0.803, 11.273, 12.588]]}, "atoms_between_A": [["Si", -0.803, 17.717, 4.513], ["W", 2.409, 4.612, 4.744], ["Si", 0.803, 9.588, 4.982], ["Si", -0.803, 14.569, 5.217], ["W", 2.409, 1.473, 5.433], ["Si", 0.803, 6.468, 5.663], ["Si", -0.803, 11.429, 5.939], ["W", 0.803, 16.422, 6.123], ["Si", 0.803, 3.331, 6.339], ["Si", 2.409, 8.315, 6.632], ["W", 0.803, 13.275, 6.857], ["Si", 0.803, 0.189, 7.02], ["Si", 2.409, 5.188, 7.289], ["W", 0.803, 10.158, 7.578], ["Si", -0.803, 15.139, 7.716], ["Si", 2.409, 2.052, 7.958], ["W", 0.803, 7.035, 8.224], ["Si", -0.803, 11.972, 8.488], ["Si", 0.803, 17.008, 8.637], ["W", 0.803, 3.88, 8.866], ["Si", 2.409, 8.868, 9.208], ["Si", 0.803, 13.845, 9.359], ["W", 0.803, 0.756, 9.563], ["Si", 2.409, 5.724, 9.805], ["Si", 0.803, 10.676, 10.222], ["W", -0.803, 15.724, 10.246], ["Si", 2.409, 2.609, 10.471], ["Si", 0.803, 7.581, 10.8], ["W", -0.803, 12.589, 11.096], ["Si", 0.803, 17.61, 11.14], ["Si", 0.803, 4.408, 11.415], ["Si", 0.803, 14.456, 11.762], ["W", -0.803, 9.392, 11.83], ["Si", 0.803, 1.39, 12.13], ["W", 2.409, 6.2, 12.287], ["Si", -0.803, 16.345, 12.721], ["Si", 0.803, 11.335, 12.797], ["W", 2.409, 3.181, 13.039], ["Si", 0.803, 7.757, 13.338], ["Si", -0.803, 13.148, 13.559], ["W", 2.409, 0.011, 13.678], ["Si", 0.803, 5.123, 14.011], ["Si", 0.803, 15.045, 14.074], ["W", 0.803, 9.686, 14.693], ["Si", 0.803, 1.794, 14.75], ["W", 0.803, 12.83, 15.432], ["Si", -0.803, 17.606, 15.52], ["Si", 2.409, 3.327, 15.539], ["Si", 2.409, 7.941, 15.538], ["Si", -0.803, 10.972, 16.238], ["W", 0.803, 15.961, 16.336], ["Si", 0.803, 5.598, 16.439], ["W", 2.409, 0.957, 16.882], ["Si", -0.803, 14.077, 17.036], ["Si", 0.803, 9.093, 17.216], ["W", 2.409, 4.118, 17.755], ["Si", -0.803, 17.216, 17.905], ["Si", 0.803, 12.203, 17.977], ["W", 2.409, 7.186, 18.029], ["Si", 0.803, 2.264, 18.469], ["Si", 0.803, 15.313, 18.769], ["W", -0.803, 10.34, 18.881], ["Si", 0.803, 5.39, 19.172], ["Si", 2.409, 0.425, 19.456], ["W", -0.803, 13.471, 19.632], ["Si", 0.803, 8.466, 19.735], ["Si", 2.409, 3.511, 20.167], ["W", -0.803, 16.628, 20.38], ["Si", 0.803, 11.623, 20.512], ["Si", 2.409, 6.665, 20.771], ["W", 0.803, 1.666, 21.07], ["Si", 0.803, 14.762, 21.257], ["Si", -0.803, 9.771, 21.441], ["W", 0.803, 4.842, 21.748], ["Si", 0.803, 17.91, 21.971], ["Si", -0.803, 12.905, 22.177], ["W", 0.803, 7.944, 22.376], ["Si", 2.409, 2.975, 22.655], ["Si", -0.803, 16.046, 22.899], ["W", 0.803, 11.062, 23.083], ["Si", 2.409, 6.107, 23.327], ["Si", 0.803, 1.107, 23.592], ["W", 0.803, 14.198, 23.801], ["Si", -0.803, 9.228, 24.0], ["Si", 0.803, 4.25, 24.28], ["W", 0.803, 17.345, 24.505], ["Si", -0.803, 12.352, 24.706], ["Si", 0.803, 7.382, 24.959], ["W", 2.409, 2.392, 25.201]], "upper_crystal": {"fills_the_heights_above_A": 25.3, "vectors_A": [[-3.2116, 0.0, 0.0], [-1.6058, -18.0896, 0.0], [0.0, 3.136, 0.6927]], "atoms_A": [["W", 0.803, 7.936, 22.42], ["Si", 0.803, 7.373, 24.971], ["Si", 0.803, 6.817, 27.488]]}}, "notes_on_the_results": {"doubts": ["In r²SCAN, PBEsol, LAK and PBEsol+SOC: a crystal has few channels. ", "In the transmission's longer slab r²SCAN leaves a force of 0.16 eV/Å on a relaxed atom."]}, "run_times": ["r²SCAN relaxation between two leads, in our DFT code (149 atoms): 122 s on 32 vCPUs (AMD EPYC).", "r²SCAN transmission in our DFT code (305 atoms): 5,782 s on 32 vCPUs (Intel Xeon).", "PBEsol transmission in our DFT code (305 atoms): 12,798 s on 32 vCPUs (AMD EPYC 9755).", "LAK transmission in our DFT code, in which at least one calculation stopped for want of memory: 663 s on 32 vCPUs (Intel Xeon).", "LAK transmission in our DFT code (305 atoms): 562 s on one H100.", "PBEsol+SOC transmission in our DFT code (305 atoms): 2,088 s on one H100."]}